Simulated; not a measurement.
{"formula": "NdAsO4", "space_group": "P2_1/c", "property": "refractive index and optical absorption", "method": {"name": "r²SCAN by independent particles, moved to HSE06's gap, without excitons, local fields, phonons or spin–orbit coupling", "program": "our DFT code", "known_error": "We have no test with 4f electrons held in the core, and in our tests on 54 other crystals with direct gaps over 1.2 eV, it missed the refractive index measured below the gap by 3% on average."}, "notes": ["The 4f electrons of Nd are held in the core, so every transition from or to them is missing, and the real crystal can absorb light below these onsets.", "The onsets share the error of HSE06's gap. In our tests on 19 crystals other than halides to which it gave over 6 eV, HSE06 missed the measured gap, mostly an edge of absorption, by 0.65 eV on average, and was usually too narrow.", "The remaining notes are on the crystal's structure and ground state.", "A real form can lie above another if it is made at high pressure or temperature. DFT can also misrank two forms, as r²SCAN puts rutile above anatase, and hcp Co above bcc.", "Nd is calculated as trivalent, with its 4f electrons held in the core, so their moment and levels are left out. Its PAW file is pslibrary's, regenerated with an added f projector that was set by agreement with VASP.", "The gap in r²SCAN is usually too narrow, but the 4f levels that are left out, above all Pr's and Tb's, can really lie inside a wide gap, and make the real one narrower still."], "values": {"refractive_index_at_long_wavelengths": 1.85, "electronic_permittivity": 3.42, "refractive_index_at_589_nm": 1.87, "refractive_index_at_589_nm_by_polarisation": {"along b": 1.85, "nearly perpendicular to the ab plane": 1.86, "at 6° from a": 1.91}, "birefringence_at_long_wavelengths": 0.061, "birefringence_at_589_nm": 0.064, "abbe_number": 53, "onset_of_direct_absorption_at_1_per_μm_eV": 6.6, "onset_above_band_gap_eV": 0.36, "onset_of_direct_absorption_at_10_per_μm_eV": 7.12, "direct_absorption_at_589_nm_per_μm": 0, "efficiency_of_an_ideal_solar_cell_0.5_μm_thick_by_direct_absorption_percent": 0.0}, "structure": {"cell": {"a": 6.692, "b": 7.127, "c": 8.307, "beta": 126.28}, "sites": [["Nd", "4e", 0.1849, 0.1519, 0.2811], ["As", "4e", 0.3106, 0.6619, 0.1975], ["O", "4e", 0.1075, 0.6573, 0.6084], ["O", "4e", 0.1731, 0.0038, 0.7463], ["O", "4e", 0.3483, 0.6064, 0.0191], ["O", "4e", 0.3931, 0.212, 0.1154]], "relaxed_in": "r²SCAN", "starting_structure": "a calculated one from the Materials Project"}, "ground_state": {"method": "r²SCAN", "program": "our DFT code", "energy_above_hull_meV_per_atom": 9, "magnetic_order_without_4f_moments": "none"}, "notes_on_the_results": {"notes": ["Every transition is moved up by 1.20 eV, which makes the least direct gap 6.30 eV, as in HSE06. The band gap in HSE06 is 6.24 eV, and without phonons nothing is absorbed between the two.", "The transition across r²SCAN's least direct gap, at Γ, is forbidden or nearly so: its Kane energy 2|p|²/m is under 0.01 eV. The first transition at that point whose mean Kane energy is 1 eV or more lies 0.32 eV higher.", "Direct absorption that is under 1 per μm, but can still matter in a thick piece, begins at the least direct gap of 6.30 eV.", "Some polarisation reaches 1 per μm at 6.46 eV, and at 6.80 eV all of them do, a spread of 0.34 eV. The first polarisation lies at 4° from c and the last along a, 58° apart.", "Up to 13 eV, the mean ε₂, smoothed by 0.1 eV, has peaks of 5.2 at 8.9 eV and 4.3 at 11.5 eV.", "The remaining notes are on the crystal's structure and ground state.", "The crystal lies 9 meV per atom above another structure of this formula, one from the Materials Project in space group I4_1/a."]}, "run_times": {"this_property": ["Our DFT code, HSE06 single point with band energies (24 atoms, 3×3×3 k-mesh, bands at 7 k-points): 3.4 min on 16 vCPUs (AMD EPYC).", "Our DFT code, r²SCAN single point with independent-particle optics (24 atoms, 60 k-points, 190 bands, k·p interpolation between the k-points): 2.0 min on 4 vCPUs (AMD EPYC).", "Our DFT code, r²SCAN single point with independent-particle optics (24 atoms, 60 k-points, 1 k-point for the optics, 65 empty bands): 40 s on 4 vCPUs (AMD EPYC).", "Together these used 65 vCPU-minutes."]}}